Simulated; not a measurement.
{"formula": "NiBO3", "space_group": "R-3c", "property": "magnetic ordering temperature, exchange couplings and magnons", "method": {"name": "r²SCAN linear response, with a classical Monte Carlo", "program": "The DFT code and UppASD 6.0.2"}, "notes": ["The spins are turned slightly, with all the electrons free to relax, and the energy is mapped on E = −Σ J e·e over pairs of unit vectors, so a positive J favours parallel spins.", "The response leaves out the U with which the crystal was relaxed.", "The Curie–Weiss temperature is much rougher than an ordering temperature, and can have the wrong sign where couplings compete.", "A coupling's neighbours are the number of such pairs that an atom of its first site has, on average.", "The remaining notes are on the crystal's structure and ground state.", "r²SCAN+U can choose the wrong magnetic order, or give one to a crystal that really has none."], "caution": "Some of these results are doubtful; see the notes after them.", "values": {"curie_temperature_K": 372, "mean_field_temperature_K": 523, "curie_weiss_temperature_K": 523, "model_keeps_the_order": true, "magnon_bandwidth_meV": 577, "spin_wave_stiffness_meV_Å2": 571, "exchange_stiffness_pJ_per_m": 5.4, "mean_spins_with_what_they_induce_μB": {"Ni": 1.0}, "chief_couplings": [{"pair": "Ni–Ni", "distance_Å": 3.53, "neighbours": 6, "J_meV": 24.1}, {"pair": "Ni–Ni", "distance_Å": 4.53, "neighbours": 6, "J_meV": -2.2}, {"pair": "Ni–Ni", "distance_Å": 7.05, "neighbours": 6, "J_meV": 0.8}]}, "structure": {"cell": {"a": 4.531, "c": 14.175}, "sites": [["Ni", "6b", 0, 0, 0], ["B", "6a", 0, 0, 0.25], ["O", "18e", 0.3028, 0, 0.25]], "relaxed_in": "r²SCAN+U (U = 2.4 eV on Ni)", "starting_structure": "a calculated one from the Open Quantum Materials Database"}, "ground_state": {"method": "r²SCAN+U", "program": "dft", "energy_above_hull_meV_per_atom": 80, "magnetic_order": "ferromagnetic"}, "notes_on_the_results": {"notes": ["An oxide or a halide without a gap is often a false metal, whose couplings can be far from the real crystal's.", "In this calculation it is a metal.", "All of one atom's couplings add up to: Ni +135 meV. The model fades them out between 12 and 24 Å, and each sum is of the faded ones, though the chief couplings are given whole.", "In the model this order is stable against every small turn, so no spiral, canting or other order lies lower.", "Moments this small change their size as they turn, which the model leaves out, so the temperatures may be wrong by a factor of two or more.", "The magnons are from linear spin-wave theory without anisotropy. Their stiffness is the geometric mean of three principal values that run from 460 to 880 meV Å². The higher magnons would be broadened by the electrons' spin flips. The model holds these small moments at a fixed size, so its magnons may be far off.", "The response is on a k-mesh of 1,331 points, with a smearing of 0.1 eV.", "A metal's distant couplings converge slowly. In our test on 142 metals of up to 16 atoms, by the force theorem, a k-mesh 1.5 times as fine, with the couplings faded out by 36 Å, changed the mean-field temperature by a median 1%. It changed those stiffnesses and magnon speeds that we would give as values by a median 3%, and one in ten by over 14%, and it reversed the order's stability against small turns in 9 of the metals.", "The remaining notes are on the crystal's structure and ground state.", "The crystal comes out as a metal with its U, which suits insulators: a U favours moments, and an order of charges or orbitals that would open a gap can be missed."]}, "run_times": {"this_property": ["r²SCAN single point (10 atoms, 196 k-points, spin-polarised, light settings): 12 s on 4 vCPUs (Intel Xeon).", "r²SCAN single point with exchange couplings (10 atoms, 11×11×11 k-mesh, spin-polarised): 13 min on 4 vCPUs (Intel Xeon).", "UppASD, classical Heisenberg Monte Carlo temperature scan with the model's ground state and spin waves (2 spins and 1,374 couplings per cell, supercells of some thousands of spins): 4.5 min on 2 vCPUs (AMD EPYC).", "Together these used 62 vCPU-minutes."]}}